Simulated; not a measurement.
{"formula": "CdCN2", "space_group": "R-3m", "property": "point defect", "of": {"defect": "N on Cd's site"}, "method": {"name": "DD-RSH-CAM supercell at one k-point, with the atoms held where r²SCAN left them after a search in PBEsol, and corrected for its size", "program": "VASP 6.6.1, with our DFT code for the band gap and the permittivities, and pydefect 0.10.1 for the correction", "known_error": "This sort of defect wasn't checked systematically, but donors' levels deeper than 0.1 eV were 0.4 eV from measured ones on average, and anion vacancies' 0.2 eV."}, "notes": ["Charges from +3 to −1 were calculated, in a supercell of 64 atoms whose images lie 9.5 Å apart. There, at one mean-value k-point, away from Γ, VASP relaxed 15 defect structures with PBEsol, and then, with r²SCAN, the best at each charge that the defect held. A relaxation stops, often at its first step in the second functional, once it is predicted to gain under 4 meV more in the first or 8 meV in the second, and that gain is counted. One that runs out of steps may have up to 50 meV left. The size correction (after Kumagai and Oba) uses a static permittivity of 8.1 to 16.9 by axis.", "VASP then ran DD-RSH-CAM on four of the defect's structures and on the perfect cell, with the atoms held. Those are the states that were stable in r²SCAN or might become so, and the hybrid hasn't tested any other charge. The valence-band top is the perfect cell's highest level, moved by r²SCAN's step from its k-point to the true top, and the gap of 4.6 eV is DD-RSH-CAM's by our DFT code. DD-RSH-CAM's share of exact exchange falls from 100% at short range to 24% at long range, which is the inverse of the crystal's electronic permittivity, and is half way between at 0.3 Å.", "The remaining notes are on the crystal's structure and ground state.", "The gap in r²SCAN is typically 20 to 30% too narrow, by our tests."], "caution": "Some of these results are doubtful; see the notes after them.", "structure": {"cell": {"a": 3.547, "c": 14.549}, "sites": [["Cd", "3a", 0, 0, 0], ["C", "3b", 0, 0, 0.5], ["N", "6c", 0, 0, 0.4156]], "relaxed_in": "r²SCAN", "starting_structure": "a measured one from the Crystallography Open Database"}, "values": {"host_band_gap_eV": 4.57, "stable_charges": null, "transition_levels": [{"charges": "+1/-1", "above_valence_band_eV": 0.79, "below_conduction_band_eV": 3.78}]}, "ground_state": {"method": "r²SCAN", "program": "our DFT code", "energy_above_hull_meV_per_atom": 0, "magnetic_order": "none"}, "notes_on_the_results": {"notes": ["The study in r²SCAN has these doubts. A separate search, for the crystal's doping limits, found this defect lower, with a formation energy at the valence-band top of 11.73 eV at a charge of −3. So which charges are stable isn't settled, nor is any level or energy that this undercuts. The hybrid ran only on its structures, so a level beside a charge of −3 isn't settled here either.", "As the Fermi level rises through the gap, the defect's charge seems to go from +1 to −1. (+1/−1) lies 0.79 eV above the valence-band top and 3.78 eV below the conduction-band bottom. It takes more than one electron at once (negative U), and there the charge 0 lies 0.38 eV higher.", "Counting from the valence-band top, the study from r²SCAN's energies, in HSE06's gap of 3.6 eV, has (+1/−1) at 0.13 eV. That puts (+1/−1) 3.50 eV below HSE06's conduction-band bottom.", "At a charge of +1, it has 2 N at 1.32 Å, where Cd had 6 N at 2.37 Å (of which 4 N are now 2.82 to 3.24 Å away), and lies 0.9 Å off the site. At a charge of −1, it has 1 N at 1.11 Å, where Cd had 6 N at 2.37 Å (of which 5 N are now 2.63 to 3.25 Å away), and lies 0.6 Å off the site, and 2 N atoms have moved 1.7 Å off their sites.", "At a charge of 0, DD-RSH-CAM leaves a force of 7.5 eV/Å, net of any in the perfect cell, on an atom of a localised state that misses being stable by 0.38 eV, so that state might gain up to some tenths of an eV by relaxing.", "Places off the site weren't searched at a charge of +3, and so small an ion may lie lower at one. Only the nearest neighbours are listed, so longer bonds may be left out."]}, "run_times": {"this_property": ["Our DFT code, r²SCAN DFPT permittivity and Born charges with their ground state (4 atoms, 320 k-points, further k-points of its own for the field's response): 9 s on 4 vCPUs (AMD EPYC).", "Our DFT code, RPA@r²SCAN dielectric matrix at one q-point with its ground state (4 atoms, 16 k-points, 474 empty bands, 150 eV screening cutoff): 4 s on 4 vCPUs (AMD EPYC).", "Our DFT code, DD-RSH-CAM single point (4 atoms, 196 k-points): 7 s on 16 vCPUs (AMD EPYC).", "Our DFT code, DD-RSH-CAM's screened stand-in single point with band energies (4 atoms, 196 k-points, bands at 2 k-points): 15 s on 16 vCPUs (AMD EPYC).", "Our DFT code, r²SCAN single point (4 atoms, 196 k-points): 4 s on 4 vCPUs (AMD EPYC).", "Our DFT code, HSE06 single point with band energies (4 atoms, 196 k-points, bands at 2 k-points): 13 s on 16 vCPUs (AMD EPYC).", "Our DFT code, r²SCAN single point with band energies (4 atoms, 320 k-points, bands at 4 k-points): 4 s on 4 vCPUs (AMD EPYC).", "Our DFT code, r²SCAN DFPT Γ-point phonons, permittivity and Born charges with their ground state (4 atoms, 320 k-points, further k-points of its own for the field's response): 14 s on 4 vCPUs (AMD EPYC).", "pydefect, finite-size charge corrections, 21 runs: 2 to 3 s each on 4 vCPUs, summing to 57 s.", "Its runs, timed or not, include those on the perfect crystal, and the semilocal search for the defect's structures."]}}